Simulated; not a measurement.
{"formula": "Sc3AgZn2", "space_group": "P4/mmm", "property": "surface energy and work function", "of": {"face": "(1 0 0)", "termination": "half a plane of AgZn2, with 3 Sc at 1.68 Å beneath it as cut"}, "method": {"name": "r²SCAN on a slab", "program": "dft", "known_error": "In our r²SCAN tests, work functions were 0.2 eV too low on average and up to 0.7 (37 faces of 16 crystals), and five elements' mean surface energies within 21% of measurement; compounds' are untested."}, "notes": ["The surface stress is rough: in our test on one face of a metal, it went from 0.8 to 1.9 N/m with the mesh and the thickness.", "The cut leaves half of one plane on each side, and a face that ends in a whole plane can have very different values.", "The slab is bare and stoichiometric. A learned potential (PET-OMat) chose its cut and starting positions, from which r²SCAN relaxed it. A reconstruction may have been missed, and no other thickness was tried."], "structure": {"cell": {"a": 3.353, "c": 10.109}, "sites": [["Sc", "1a", 0, 0, 0], ["Sc", "2g", 0, 0, 0.3265], ["Ag", "1d", 0.5, 0.5, 0.5], ["Zn", "2h", 0.5, 0.5, 0.1611]], "relaxed_in": "r²SCAN", "starting_structure": "a calculated one from the Alexandria database", "slab": {"atoms": 60, "thickness_A": 16.8, "surface_cell": {"a": 3.35, "b": 20.22, "gamma": 90.0}}}, "values": {"surface_energy_J_per_m2": 1.58, "work_function_eV": 3.82, "tensile_surface_stress_averaged_over_directions_N_per_m": 1.2, "outer_atoms_move_out_from_slab_middle_A": {"Ag": -0.01, "Zn": -0.07}}, "ground_state": {"method": "r²SCAN", "program": "dft", "energy_above_hull_meV_per_atom": 0, "magnetic_order": "none"}, "notes_on_the_results": {"notes": ["The cut breaks 23.6 Sc–Zn (2.88 to 2.90 Å), 11.8 Sc–Ag (2.95 Å), 8.8 Sc–Sc (3.35 Å), 2.9 Ag–Ag (3.35 Å) and 2.9 Ag–Zn (3.43 Å) bonds per nm², for the two new faces together.", "Another cut of this face gives 1.57 J/m², as the mean of its two sides."]}, "run_times": {"this_property": ["The learned potential PET-OMat, first guess at the structure, which DFT may not use (6 atoms): 7 s on 4 vCPUs (Intel Xeon).", "The learned potential PET-OMat, screening and relaxations of candidate slabs, 3 runs (at most 112 atoms): from 32 s (1 face) to 1.9 min (14 faces) on 16 vCPUs (Intel Xeon), summing to 3.5 min.", "r²SCAN relaxation in a fixed cell, 4 runs (cell with vacuum): from 14 s (12 atoms, 121 k-points, 3 steps) to 4.8 min (60 atoms, 22 k-points, 6 steps) on 16 vCPUs, summing to 8.2 min.", "r²SCAN single point, 4 runs: from 32 s (6 atoms, 2,023 k-points) to 88 s (6 atoms, 2,142 k-points) on 4 vCPUs (Intel Xeon), summing to 4.5 min.", "r²SCAN single point, 4 runs: from 25 s (12 atoms, 1,020 k-points) to 2.9 min (60 atoms, 51 k-points, cell with vacuum) on 16 vCPUs (Intel Xeon), summing to 6.7 min.", "Together these used 5.2 vCPU-hours.", "These runs were for 4 cuts of its faces together."]}}